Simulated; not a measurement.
{"formula": "RbK2AuO2", "space_group": "Pnnm", "property": "band gap", "method": {"name": "HSE06, without phonons or spin–orbit coupling, but for the values that name the coupling", "program": "dft", "known_error": "In our tests on 150 semiconductors to which it gave 1 to 4 eV, HSE06 missed the measured gap by 0.3 eV on average, and was up to about 1 eV too narrow in ionic ones."}, "notes": ["HSE06's band edges were sought on its k-mesh, at points where the ground state's bands lie at or near their edges, and where its own levels pointed to a narrower gap. So a place that symmetry doesn't fix is usually taken from those bands, and is only rough.", "The change that spin–orbit coupling makes to the gap is from HSE06 made self-consistent with it.", "In our tests on 16 gaps under 4 eV, HSE06 with the coupling was 0.2 eV narrower than measured on average, and it can be 1 eV narrower in an ionic crystal.", "Coordinates of k are in the reciprocal axes of the conventional cell."], "structure": {"cell": {"a": 5.889, "b": 10.812, "c": 4.379}, "sites": [["Rb", "2a", 0, 0, 0], ["K", "4g", 0.4007, 0.2364, 0], ["Au", "2c", 0, 0.5, 0], ["O", "4g", 0.2462, 0.6286, 0]], "relaxed_in": "r²SCAN", "starting_structure": "a calculated one, made by putting other elements into a structure from the Materials Project or the Crystallography Open Database and relaxing it with the learned potential PET-OMat"}, "values": {"band_gap_eV": 3.19, "gap_type": "indirect, but nearly direct", "valence_top_at": "zone-boundary point k = (0, 0.5, 0.5)", "conduction_bottom_at": "near k = (0, 0.01, 0.46)", "least_direct_gap_eV": 3.21, "least_direct_gap_at": "near k = (0, 0, 0.48)", "band_gap_with_spin_orbit_eV": 3.06, "least_direct_gap_with_spin_orbit_eV": 3.08}, "ground_state": {"method": "r²SCAN", "program": "dft", "energy_above_hull_meV_per_atom": 3, "band_gap_eV": 2.31, "band_gap_with_spin_orbit_eV": 2.16, "magnetic_order": "none"}, "notes_on_the_results": {"notes": ["At their nearest, the two edges' k-points lie 0.29 Å⁻¹ apart."]}, "run_times": {"this_property": ["HSE06 single point with band energies, 2 runs (12 atoms): 7 s (18 k-points, bands at 3 k-points) and 14 s (54 k-points, bands at 11 k-points) on 16 vCPUs (AMD EPYC).", "HSE06+SOC single point with band energies (12 atoms, 18 k-points, bands at 3 k-points): 2.0 min on 16 vCPUs (Intel Xeon).", "Together these used 37 vCPU-minutes."]}}